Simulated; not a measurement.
{"film": "Rh", "face": "Rh(111)", "precursor": "Rh(hfac)(CO)2", "co_reactants": ["CH3CH2OH"], "abbreviations": {"Hhfac": "hexafluoroacetylacetone (enol), C5H2O2F6", "hfac": "hexafluoroacetylacetonate, C5HO2F6"}, "about": "A calculated cycle of thermal atomic layer deposition (ALD), in growth on one face of the film itself, so it says nothing of nucleation on another material. Its values are calculated, and use a measurement only where they say so. The precursor and the process may never have been tried, and volatility wasn't calculated. * marks an adsorbed species, (g) a gas and (s) a solid. Formulas show which atoms are joined, and no multiple bonds.", "caveat": "In rev-vdW-DF2's tests of this slab with Cl, CO and an adatom, a finer k-mesh than the energies' moved an energy of adsorption by up to 0.01 eV (0.6%), a wider cell (where the site was the same) by 0.04 eV (2.1%), and more held layers by 0.06 eV (3.0%), where the percentages are of those energies' mean size. The clean slab has no moment in rev-vdW-DF2, but r²SCAN+rVV10 has a magnetic state that is 3 meV an atom lower, which isn't used.", "series": ["Thermal ALD on Rh(111) with CH3CH2OH, in which the metal's precursor changes", "Thermal ALD on Rh(111) from Rh(hfac)(CO)2, in which the co-reactant changes", "Thermal ALD from Rh(hfac)(CO)2 and CH3CH2OH, in which the film or its face changes"], "conditions": "Rh(hfac)(CO)2 at 10 Pa for 2 s, then CH3CH2OH at 100 Pa for 10 s, each followed by 5 s in vacuum.", "method": {"slab": "The slab was cut from the crystal at rev-vdW-DF2's lattice (a = 3.811 Å), and is 6.6 Å thick, with its lowest 50% of atoms held.", "dft": "Plane-wave PAW DFT in our DFT code. Each adsorbed fragment and each step was calculated alone on a slab about 11 to 14 Å wide. Learned potentials proposed poses and paths, and rev-vdW-DF2 gave the structures and the adsorbates' harmonic vibrations. r²SCAN+rVV10, optB88-vdW and RPBE are single points on those. optB88-vdW is close kin to rev-vdW-DF2, so their agreement shows little. RPBE has no dispersion, and can leave a molecule unbound on those structures, which acts as a false barrier to its landing, so its kinetics means little for bulky precursors.", "network": "The steps were listed by rule: the loss of each ligand, the scissions of small fragments, chosen transfers of H and of ligands, and the ways to volatile products. A step outside that list may be faster. A metal complex or silane that any of our cycles doses is taken only in the pose in which it lands, even where a step makes it on the face. Some have a form that is lower by 0.2 to about 2 eV, so such a step can be far too slow. A larger ligand breaks down only by the one or two routes that a rough search with the learned potential PET-MAD found easiest, and takes H in one order. That choice matters: for one Ru precursor, adding other cycles' carbon fragments cut the growth 7 to 600 times, and the precursor's own deposition thousands of times.", "rates": "Harmonic transition-state theory, on the adsorbates' own modes less a saddle's lowest, with those under 50 cm⁻¹ raised to that, and ideal gases with their full entropy. There's no tunnelling, and equivalent paths count once. Diffusion and a molecule's landing in its adsorbed state are assumed to have no barrier. An atom joins or leaves a solid, with no barrier, as a bare adatom. On a flat face a lone one usually lies well above the solid, so the last ligand may leave more easily at a real step or island. A metal atom can also do so with one of the face's O, as at a kink, and in a further run with one halogen. Either can give etching, which may or may not be real. Where DFT's layers of a compound film's own elements, or of Al or Zn, gather into islands, atoms also pass straight between those and the solids, which can speed etching as well as growth, though a step's values are a lone adatom's. Other atoms first have to leave theirs.", "simulation": "Our own mean-field rate equations, with 15 sites a nm² and nothing fitted to measurements, ran from the clean face for up to 100 cycles. Residues can go on building up for thousands, so even a growth that isn't marked as still changing may later fall, or stop. By-products never return, one with a metal, Si or B but no C or H leaves no faster than its vapour pressure in that functional allows (where it isn't also a reactant, and the calculated solids and 100 Pa of O2 can make it up; RPBE's is often many powers of ten above the others', and can give false etching), and the face keeps its structure. In a cycle, residues stay on top and block the face, and a solid that their chemical potentials favour is only noted. The precursor was also run by itself, on the steps that all its cycles on this face share, and once more with its metal's carbides, nitrides, oxides and phosphides free to grow and one atomic layer of the film within reach. Any carbon of its own can also become graphite, with no barrier, in a third such run, and in no other. In those three its own O, and its N except on a nitride, are crowded as its other fragments are. No other solid has a surface of its own, so the model can miss the growth of an oxide that ends a real window. The cycles ended sooner only where they repeated exactly, or were very slow to integrate. Any others are marked as still changing if their deposit varied by over 5% plus 0.005 atoms a nm² in the last 30, unless they swing. A swing's mean can depend on the time steps. Bare foreign adatoms that are under 1e-20 a site name no solid, unless the face also holds islands of them, or bare carbon chains.", "crowding": "A fragment's binding weakens as in DFT's layers of it, or of one with the same two or more atoms other than H, and steeply beyond the densest, which a small cell can make too sharp for a large ligand. Any other, and NH3, is raised by the layer's spreading pressure times its van der Waals footprint, and if it's volatile by at most its binding. Any attraction in DFT's layers is left out, unless single atoms gather into islands. A gas with a calculated vapour pressure counts as volatile above 1e-4 Pa, a sharp switch that can itself start or stop the growth. Only this cycle's own layers lend their curves, so another cycle on this face may crowd the same fragment differently. A molecule that may lie on top of the layer takes almost no room, so one that evaporates slowly can pile up past a layer. A metal complex's saddle is raised as its reactants are, and any other by the mean of its two sides. There are no hydrogen bonds between unlike species, so NH3 and H2O are hindered too much. In 5678 of our rev-vdW-DF2 calculations of a fragment or a saddle in a layer of another, made after this rule was chosen, the mean rise was 0.52 eV, and 0.80 eV by this rule, whose mean error was 0.50 eV (77% of the rises' mean size). 40% of those layers were of O, CO, Cl or F, and 75% on pure metals. A full layer can jam, since a step's products need their whole size in it, which can give a false lack of growth. Growth can be very sensitive to those sizes: making one residue 7% smaller cut one cycle's a hundredfold, and giving fragments that differ only in H their own sizes, in place of one, moved some onsets by over 200 K, in several functionals alike. The model also assumes that H crowds only H, that bare metal atoms crowd only each other, that a co-reactant's own O, N, halogen, Si, B, Al or Zn species crowd only each other (but for O beside a halide or oxide precursor), and that all the rest crowd each other. In DFT's layers those groups do crowd each other. The assumption stands in for a real layer's defects and for reactions on top of it, so the groups' amounts can add up to more than a real face holds. One further run has a single group. Where a layer was calculated in two cells, and its lone fragment binds more strongly in the wider one than in the narrower, that gain is left out, as is any smaller repulsion."}, "checks_against_measurements": ["This model missed our pass mark against published processes (70% of each outcome right, and temperatures within 50 K, better than guessing their median and 75% in order). So did an earlier version, whose cases guided its changes. It ran at its own doses, on flat faces, and is fitted to no case, but wasn't built blind to any. Growth counted, self-limited or not, at any temperature that the paper tried, unless one foreign solid stayed favoured. The figures are rev-vdW-DF2's. Its new cases are too few for a pass. Of 6 processes that grew the metal, it grew it in 3, but all of those are just old cases with one more dose. In 6 that grew an oxide or a nitride, it grew no metal, but nothing else either. For 7 precursors, its temperatures of decomposition were a mean 219 K from the published ones (42% of the absolute temperature; +162 K with its sign), or 120 K (23%; +40 K) if their carbon can become graphite, against 85 K for guessing their median. Many of the published ones are only upper bounds, and one is disputed. On the old cases, which are no test of the changes, it grew the metal in 19 of the 24 that did (RPBE in 4, and rev-vdW-DF2 in 2 if every adsorbate crowds every other), and wrongly in 3 of the 11 that didn't. It was off by 78 K (16%; +58 K) in 18 lowest reported temperatures of growth, against 47 K for guessing, and by 267 K (50%; +255 K) in 8 of decomposition, or 126 K (24%; +37 K) with graphite, against 86 K. Temperatures outside 50 to 650 °C count as those ends, and without graphite 9 of the 15 precursors didn't decompose below 650 °C. Most of the processes that grew the metal burn the ligands of Ru, Rh or Ir, and none confirms the model's growth from a chloride, or of a silicide or an aluminide.", "Against the tabulated enthalpies of 26 whole reactions of 12 precursors (halides, carbonyls and RuO₄), for each molecule of precursor, the mean absolute error was 1.57 eV (47% of the mean size) in rev-vdW-DF2, 1.59 (47%) in r²SCAN+rVV10, 1.94 (57%) in optB88-vdW and 1.76 (52%) in RPBE. Every one was too far uphill in every method, so the methods' spread doesn't show this error. VASP repeated three of them in all but RPBE, and was a further 0.05 to 0.36 eV uphill (2% to 13% of the error). In rev-vdW-DF2, 93 differences between them of over 0.3 eV (5.1 on average) were 15% off, and 95% had the right sign. So rev-vdW-DF2 missed our pass mark (0.5 eV and 15%). For 3 that burn two precursors' ligands, the mean absolute error was 5.53 eV (8.9% of the mean size) in rev-vdW-DF2, 4.46 (7.1%) in r²SCAN+rVV10, 5.67 (9.1%) in optB88-vdW and 4.88 (7.8%) in RPBE. So rev-vdW-DF2 missed our pass mark (the same).", "Against 15 barriers of small molecules on Ru, Rh, Ir and NiAl, derived from measurements (three are those of functionals that match molecular beams, one of them RPBE), the mean absolute error was 0.41 eV (46% of the mean size) in rev-vdW-DF2, 0.50 (55%) in r²SCAN+rVV10, 0.35 (39%) in optB88-vdW and 0.16 (18%) in RPBE. On average rev-vdW-DF2 put the 7 from the gas 0.56 eV (77%) too low, the 5 splittings on the surface 0.29 eV (31%) too low and the 3 recombinations 0.28 eV (22%) too high. In rev-vdW-DF2, 29 differences between them of over 0.2 eV (0.87 on average) were 58% off, and 86% had the right sign. So rev-vdW-DF2 missed our pass mark (0.2 eV and 25%, with differences under 50% off and 85% right in sign). RPBE met it. Trends between faces are barely tested. No measured case had a halogen, a precursor or a large ligand, or was on Mo or a silicide.", "Against 9 binding energies of H, O and small molecules on Ru, Rh and Ir, derived from measurements, the mean absolute error was 0.33 eV (29% of the mean size) in rev-vdW-DF2, 0.49 (43%) in r²SCAN+rVV10, 0.33 (29%) in optB88-vdW and 0.29 (25%) in RPBE. In rev-vdW-DF2, all of them were too strong. RPBE's error is mostly that of NH₃ and two alkanes, which it binds too weakly or not at all. In rev-vdW-DF2, 7 differences between them of over 0.2 eV (0.61 on average) were 25% off, and 100% had the right sign. So rev-vdW-DF2 missed our pass mark (0.2 eV and 25%, with differences under 50% off and 85% right in sign). Trends between faces are barely tested. No measured case had a halogen, a precursor or a large ligand, or was on Mo or a compound."], "this_network": {"fragments": 68, "steps": {"with a saddle": 99, "with no saddle on their lowest proposed path": 1, "with an estimated top": 1, "dropped, since a fragment of theirs falls apart by itself": 1}, "layers": 12}, "how_steps_are_given": "Each functional's list is the reaction energy and the barrier (electronic, in eV), and log10 of the rate constant per second at 200, 300 and 400 °C. All are for the bare face, and count from reactants that lie apart, so crowding changes them. A rate is the constant times each reactant's coverage, and a landing's is for one site at its dose's pressure. The bonds and the prefactor are rev-vdW-DF2's, and the prefactor goes with the electronic barrier at 300 °C. The lists of fastest steps rank only scissions, chosen transfers and desorption, and not additions or most other reverse steps, which may be faster.", "cycle": {"simulation": "rev-vdW-DF2's at 550 °C", "outcome": "self-limited growth, with solid C favoured", "its last cycle's balance for each Rh atom, to two figures, without traces but with side reactions, which an endless supply of gas can make huge": "Rh(hfac)(CO)2(g) + 25 CH3CH2OH(g) → Rh(s) + 0.1 CF3CHO(g) + 2 CH2CHOH(g) + 8.7 CH3CHO(g) + 13 CH2CO(g) + 2.1 C2H2(g) + 5.1 CO(g) + 36 H2(g) + 5.7 HF(g)", "route": "One closed route along that cycle's net flows, for one unit of Rh. Others run beside it, so its net reaction needn't be the balance.", "net": {"reaction": "Rh(hfac)(CO)2(g) + 2 CH3CH2OH(g) → Rh(s) + 2 CH2CO(g) + 3/2 C2H2(g) + 4 CO(g) + 6 HF(g)", "electronic energy, and free energy at 200, 300 and 400 °C with each gas at 1 bar, in eV": {"rev-vdW-DF2": [8.06, -0.56, -2.17, -3.77], "r²SCAN+rVV10": [9.13, 0.5, -1.1, -2.71], "optB88-vdW": [7.86, -0.76, -2.37, -3.97], "RPBE": [6.18, -2.44, -4.05, -5.65]}, "agreement": "The functionals agree on the sign at 300 °C, where they differ by up to 2.95 eV, or 122% of its mean size.", "by_other_methods": {"about": "Enthalpy at 298 K, partly from measurement. The gases and the solid's free atoms are in each method, in Gaussians, with rev-vdW-DF2's vibrations. The atoms condense by their elements' measured enthalpies of sublimation (CRC Handbook, 2000), and a compound forms from its elements in rev-vdW-DF2. It has no spin–orbit coupling, whose lowering of a heavy atom would put deposition further downhill. No rate or simulation uses it. Against the tabulated enthalpies of 12 reductions of gaseous halides and oxides by H₂, the mean absolute error was 0.46 eV (20% of the mean size) in ωB97M-V, 0.55 (23%) in ωB97M(2) and 0.35 (15%) in CCSD(T). So ωB97M-V missed our pass mark (0.5 eV and 15%). On the 26 reactions by which the slabs' methods were checked, the mean absolute error was 0.72 eV (21% of the mean size) in ωB97M-V, 0.85 (25%) in ωB97M(2) and 0.32 (9.4%) in CCSD(T). On the 3 that burn ligands, the mean absolute error was 1.68 eV (2.7% of the mean size) in ωB97M-V, 1.68 (2.7%) in ωB97M(2) and 0.32 (2.1%) in CCSD(T) (on the 1 that gave a value). No scored case had Rh or Ir.", "enthalpy_at_25_°C_eV": {"CCSD(T)": 5.21, "ωB97M-V": 5.44, "ωB97M(2)": 5.74}}}, "doses": [{"dose": "Rh(hfac)(CO)2", "sum": "Rh(hfac)(CO)2(g) + 2 C* → Rh(s) + 4 CO(g) + HF(g) + 5 CF*", "steps": [{"step": "Rh(hfac)(CO)2(g) → Rh(hfac)(CO)2*", "rev-vdW-DF2": [-3.38, 0.0, 3.6, 3.6, 3.5], "r²SCAN+rVV10": [-4.25, 0.0, 3.6, 3.6, 3.5], "optB88-vdW": [-3.41, 0.0, 3.6, 3.6, 3.5], "RPBE": [-0.41, 0.0, 1.5, 0.8, 0.3]}, {"step": "Rh(hfac)(CO)2* → Rh(hfac)(CO)* + CO*", "rev-vdW-DF2": [0.09, 0.4, 9.3, 10.0, 10.6], "r²SCAN+rVV10": [0.2, 0.44, 8.9, 9.7, 10.3], "optB88-vdW": [0.09, 0.38, 9.5, 10.2, 10.7], "RPBE": [-0.15, 0.27, 10.7, 11.2, 11.6], "bonds_at_the_saddle": "Rh–C 2.93 Å", "log10_prefactor": 13.5}, {"step": "Rh(hfac)(CO)* → Rh(hfac)* + CO*", "rev-vdW-DF2": [0.26, 0.46, 7.9, 8.7, 9.3], "r²SCAN+rVV10": [0.28, 0.48, 7.7, 8.6, 9.2], "optB88-vdW": [0.31, 0.51, 7.4, 8.3, 8.9], "RPBE": [0.29, 0.56, 6.8, 7.8, 8.5], "bonds_at_the_saddle": "Rh–O 2.78 Å", "log10_prefactor": 12.8}, {"step": "Rh(hfac)* → Rh* + hfac*", "rev-vdW-DF2": [0.09, 0.37, 8.2, 8.9, 9.4], "r²SCAN+rVV10": [0.03, 0.32, 8.7, 9.3, 9.7], "optB88-vdW": [0.15, 0.41, 7.7, 8.5, 9.0], "RPBE": [0.21, 0.54, 6.4, 7.4, 8.1], "bonds_at_the_saddle": "Rh–O 2.72 Å", "log10_prefactor": 12.1}, {"step": "hfac* → CF3C(O)CC(CF3)O* + H*", "rev-vdW-DF2": [0.19, 0.84, 6.0, 7.4, 8.3], "r²SCAN+rVV10": [0.27, 0.91, 5.3, 6.8, 7.8], "optB88-vdW": [0.23, 0.94, 5.0, 6.5, 7.6], "RPBE": [-0.14, 0.83, 6.2, 7.5, 8.4], "bonds_at_the_saddle": "C–H 1.66 Å", "log10_prefactor": 14.8}, {"step": "CF3C(O)CC(CF3)O* → CC(CF3)O* + CF3CO*", "rev-vdW-DF2": [-0.26, 0.64, 6.4, 7.5, 8.3], "r²SCAN+rVV10": [-0.39, 0.61, 6.8, 7.8, 8.5], "optB88-vdW": [-0.15, 0.74, 5.4, 6.7, 7.6], "RPBE": [-0.13, 0.85, 4.2, 5.6, 6.7], "bonds_at_the_saddle": "C–C 1.95 Å", "log10_prefactor": 13.1}, {"step": "CC(CF3)O* → CF3CO* + C*", "rev-vdW-DF2": [-0.1, 0.69, 6.0, 7.2, 8.1], "r²SCAN+rVV10": [-0.23, 0.67, 6.2, 7.4, 8.2], "optB88-vdW": [-0.08, 0.71, 5.8, 7.0, 7.9], "RPBE": [0.02, 0.7, 5.9, 7.1, 8.0], "bonds_at_the_saddle": "C–C 2.03 Å", "log10_prefactor": 13.3}, {"step": "CF3CO* → CF3* + CO*", "times": "2", "rev-vdW-DF2": [-0.88, 1.38, -0.8, 1.7, 3.5], "r²SCAN+rVV10": [-0.92, 1.41, -1.0, 1.5, 3.3], "optB88-vdW": [-0.89, 1.4, -0.9, 1.6, 3.4], "RPBE": [-0.99, 1.37, -0.7, 1.8, 3.6], "bonds_at_the_saddle": "C–C 2.02 Å", "log10_prefactor": 13.9}, {"step": "CF3* → CF2* + F*", "times": "2", "rev-vdW-DF2": [-0.09, 0.35, 9.2, 9.8, 10.3], "r²SCAN+rVV10": [-0.21, 0.34, 9.3, 9.9, 10.3], "optB88-vdW": [-0.09, 0.34, 9.3, 9.9, 10.4], "RPBE": [0.11, 0.45, 8.1, 8.9, 9.5], "bonds_at_the_saddle": "C–F 1.94 Å", "log10_prefactor": 12.9}, {"step": "CF2* → CF* + F*", "times": "2", "rev-vdW-DF2": [-0.68, 0.38, 9.0, 9.7, 10.2], "r²SCAN+rVV10": [-0.83, 0.38, 9.0, 9.7, 10.2], "optB88-vdW": [-0.67, 0.36, 9.2, 9.8, 10.3], "RPBE": [-0.57, 0.43, 8.5, 9.2, 9.8], "bonds_at_the_saddle": "F–C 1.85 Å", "log10_prefactor": 13.0}, {"step": "CO* → CO(g)", "times": "4", "rev-vdW-DF2": [2.1, 2.1, -5.7, -1.9, 0.7], "r²SCAN+rVV10": [2.3, 2.3, -7.8, -3.7, -0.8], "optB88-vdW": [2.0, 2.0, -4.6, -1.0, 1.5], "RPBE": [1.58, 1.58, -0.2, 2.7, 4.6], "log10_prefactor": 16.6}, {"step": "C* + F* → CF*", "times": "3", "rev-vdW-DF2": [-0.44, 1.05, 1.6, 3.5, 4.9], "r²SCAN+rVV10": [-0.21, 1.28, -0.8, 1.5, 3.2], "optB88-vdW": [-0.41, 1.06, 1.5, 3.4, 4.8], "RPBE": [-0.61, 0.95, 2.6, 4.4, 5.6], "bonds_at_the_saddle": "C–F 1.92 Å", "log10_prefactor": 12.8}, {"step": "F* + H* → HF*", "rev-vdW-DF2": [0.21, 0.78, 6.0, 7.4, 8.3], "r²SCAN+rVV10": [0.47, 0.97, 3.9, 5.6, 6.9], "optB88-vdW": [0.2, 0.79, 5.9, 7.3, 8.3], "RPBE": [-0.13, 0.68, 7.0, 8.2, 9.0], "bonds_at_the_saddle": "F–H 1.39 Å", "log10_prefactor": 14.2}, {"step": "HF* → HF(g)", "rev-vdW-DF2": [0.19, 0.19, 11.6, 11.8, 12.0], "r²SCAN+rVV10": [0.25, 0.25, 11.0, 11.3, 11.5], "optB88-vdW": [0.21, 0.21, 11.4, 11.6, 11.8], "RPBE": [0.05, 0.05, 13.0, 13.0, 13.0], "log10_prefactor": 13.5}, {"step": "Rh* → Rh(s)", "reaction_energy_eV": {"rev-vdW-DF2": -1.55, "r²SCAN+rVV10": -1.62, "optB88-vdW": -1.47, "RPBE": -1.36}}]}, {"dose": "CH3CH2OH", "sum": "2 CH3CH2OH(g) + 5 CF* → 2 CH2CO(g) + 3/2 C2H2(g) + 5 HF(g) + 2 C*", "steps": [{"step": "CH3CH2OH(g) → CH3CH2OH*", "times": "2", "rev-vdW-DF2": [-0.75, 0.0, 5.1, 5.0, 5.0], "r²SCAN+rVV10": [-0.95, 0.0, 5.1, 5.0, 5.0], "optB88-vdW": [-0.81, 0.0, 5.1, 5.0, 5.0], "RPBE": [0.05, 0.05, 0.6, 0.9, 1.2]}, {"step": "CH3CH2OH* → CH3CHOH* + H*", "times": "2", "rev-vdW-DF2": [-0.14, 0.68, 7.4, 8.4, 9.1], "r²SCAN+rVV10": [-0.23, 0.71, 7.0, 8.1, 8.8], "optB88-vdW": [-0.05, 0.77, 6.4, 7.6, 8.4], "RPBE": [0.11, 0.73, 6.8, 7.9, 8.7], "bonds_at_the_saddle": "C–H 1.54 Å", "log10_prefactor": 14.3}, {"step": "CH3CHOH* → CH3COH* + H*", "times": "2", "rev-vdW-DF2": [-0.32, 0.36, 10.2, 10.6, 11.0], "r²SCAN+rVV10": [-0.33, 0.31, 10.7, 11.1, 11.3], "optB88-vdW": [-0.25, 0.47, 9.0, 9.7, 10.2], "RPBE": [-0.41, 0.5, 8.7, 9.5, 10.0], "bonds_at_the_saddle": "C–H 1.49 Å", "log10_prefactor": 13.9}, {"step": "CH3COH* → CH3CO* + H*", "times": "2", "rev-vdW-DF2": [-0.59, 0.46, 10.0, 10.5, 10.9], "r²SCAN+rVV10": [-0.71, 0.5, 9.6, 10.2, 10.7], "optB88-vdW": [-0.57, 0.49, 9.7, 10.3, 10.7], "RPBE": [-0.47, 0.53, 9.3, 9.9, 10.5], "bonds_at_the_saddle": "O–H 1.40 Å", "log10_prefactor": 14.6}, {"step": "CH3CO* → CH2CO* + H*", "times": "2", "rev-vdW-DF2": [0.13, 0.73, 5.7, 6.8, 7.6], "r²SCAN+rVV10": [0.04, 0.68, 6.3, 7.3, 8.0], "optB88-vdW": [0.26, 0.86, 4.3, 5.6, 6.6], "RPBE": [0.43, 1.0, 2.9, 4.5, 5.6], "bonds_at_the_saddle": "C–H 1.52 Å", "log10_prefactor": 13.2}, {"step": "CH2CO* → CH2CO(g)", "times": "2", "rev-vdW-DF2": [1.78, 1.78, -0.5, 2.7, 4.9], "r²SCAN+rVV10": [2.08, 2.08, -3.7, 0.0, 2.6], "optB88-vdW": [1.71, 1.71, 0.2, 3.3, 5.4], "RPBE": [0.81, 0.81, 9.8, 11.2, 12.1], "log10_prefactor": 18.3}, {"step": "CF* → C* + F*", "times": "5", "rev-vdW-DF2": [0.44, 1.49, -2.4, 0.3, 2.2], "r²SCAN+rVV10": [0.21, 1.49, -2.4, 0.3, 2.2], "optB88-vdW": [0.41, 1.47, -2.2, 0.5, 2.4], "RPBE": [0.61, 1.56, -3.2, -0.3, 1.7], "bonds_at_the_saddle": "C–F 1.92 Å", "log10_prefactor": 13.4}, {"step": "2 C* → C2*", "times": "3/2", "rev-vdW-DF2": [0.73, 1.74, -5.2, -2.0, 0.2], "r²SCAN+rVV10": [0.9, 1.87, -6.6, -3.1, -0.7], "optB88-vdW": [0.69, 1.71, -4.9, -1.7, 0.5], "RPBE": [0.64, 1.68, -4.6, -1.5, 0.7], "bonds_at_the_saddle": "C–C 2.29 Å", "log10_prefactor": 13.3}, {"step": "C2* + H* → CHC*", "times": "3/2", "rev-vdW-DF2": [-0.56, 0.76, 5.5, 6.9, 7.9], "r²SCAN+rVV10": [-0.49, 0.82, 4.8, 6.4, 7.4], "optB88-vdW": [-0.6, 0.76, 5.5, 6.9, 7.9], "RPBE": [-0.59, 0.76, 5.5, 6.9, 7.9], "bonds_at_the_saddle": "C–H 1.63 Å", "log10_prefactor": 13.6}, {"step": "CHC* + H* → C2H2*", "times": "3/2", "rev-vdW-DF2": [-0.27, 0.7, 6.0, 7.3, 8.3], "r²SCAN+rVV10": [-0.17, 0.75, 5.4, 6.8, 7.8], "optB88-vdW": [-0.4, 0.7, 6.0, 7.3, 8.3], "RPBE": [-0.39, 0.7, 6.0, 7.3, 8.2], "bonds_at_the_saddle": "C–H 1.61 Å", "log10_prefactor": 13.5}, {"step": "C2H2* → C2H2(g)", "times": "3/2", "rev-vdW-DF2": [2.86, 2.86, -13.0, -7.8, -4.2], "r²SCAN+rVV10": [3.15, 3.15, -16.1, -10.4, -6.4], "optB88-vdW": [2.71, 2.71, -11.5, -6.6, -3.1], "RPBE": [2.1, 2.1, -5.0, -1.2, 1.5], "log10_prefactor": 17.3}, {"step": "F* + H* → HF*", "times": "5", "values": "as above"}, {"step": "HF* → HF(g)", "times": "5", "values": "as above"}]}]}, "competing_reactions": {"fastest_steps_of_each_reactant_and_ligand": {"Rh(hfac)(CO)2*": [{"step": "Rh(hfac)(CO)2* → Rh(hfac)(CO)* + CO*", "values": "as above"}, {"step": "Rh(hfac)(CO)2* → Rh(CO)2* + hfac*", "rev-vdW-DF2": [0.13, 0.87, 3.9, 5.5, 6.6], "r²SCAN+rVV10": [0.09, 0.89, 3.7, 5.3, 6.4], "optB88-vdW": [0.23, 0.9, 3.6, 5.2, 6.4], "RPBE": [0.11, 0.88, 3.8, 5.4, 6.5], "bonds_at_the_saddle": "Rh–O 2.37 Å", "log10_prefactor": 13.1}, {"step": "Rh(hfac)(CO)2* → Rh(CF3C(O)CC(CF3)O)(CO)2* + H*", "rev-vdW-DF2": [0.29, 1.36, 0.4, 2.7, 4.3], "r²SCAN+rVV10": [0.29, 1.48, -0.8, 1.7, 3.5], "optB88-vdW": [0.41, 1.49, -0.9, 1.6, 3.4], "RPBE": [0.26, 1.28, 1.3, 3.4, 5.0], "bonds_at_the_saddle": "C–H 1.58 Å", "log10_prefactor": 14.7}, {"step": "Rh(hfac)(CO)2* → Rh(hfac)(CO)2(g)", "rev-vdW-DF2": [3.38, 3.38, -16.6, -10.3, -5.9], "r²SCAN+rVV10": [4.25, 4.25, -25.9, -17.9, -12.4], "optB88-vdW": [3.41, 3.41, -16.9, -10.5, -6.1], "RPBE": [0.41, 0.41, 13.0, 13.1, 13.1], "log10_prefactor": 19.5}], "CH3CH2OH*": [{"step": "hfac* + CH3CH2OH* → Hhfac* + CH3CH2O*", "rev-vdW-DF2": [-0.17, 0.08, 11.0, 11.0, 11.1], "r²SCAN+rVV10": [-0.2, 0.09, 10.9, 11.0, 11.0], "optB88-vdW": [-0.14, 0.09, 10.9, 11.0, 11.0], "RPBE": [-0.01, 0.28, 8.9, 9.3, 9.6], "bonds_at_the_saddle": "O–H 1.92 Å, O–H 1.01 Å", "log10_prefactor": 11.8}, {"step": "CH3CH2OH* → CH3CH2OH(g)", "rev-vdW-DF2": [0.75, 0.75, 8.9, 10.1, 11.0], "r²SCAN+rVV10": [0.95, 0.95, 6.8, 8.4, 9.5], "optB88-vdW": [0.81, 0.81, 8.3, 9.6, 10.5], "RPBE": [-0.05, 0.0, 13.0, 13.1, 13.1], "log10_prefactor": 16.8}, {"step": "CH3CH2OH* → CH3CHOH* + H*", "values": "as above"}], "CO*": [{"step": "CO* → CO(g)", "values": "as above"}, {"step": "CO* → C* + O*", "rev-vdW-DF2": [0.96, 2.8, -16.9, -11.8, -8.2], "r²SCAN+rVV10": [0.79, 2.83, -17.2, -12.1, -8.4], "optB88-vdW": [1.0, 2.84, -17.4, -12.2, -8.5], "RPBE": [1.24, 3.04, -19.5, -13.9, -10.0], "bonds_at_the_saddle": "C–O 1.86 Å", "log10_prefactor": 12.8}], "hfac*": [{"step": "hfac* + CH3CH2OH* → Hhfac* + CH3CH2O*", "values": "as above"}, {"step": "hfac* → CHC(CF3)O* + CF3CO*", "rev-vdW-DF2": [-0.02, 0.72, 6.4, 7.7, 8.6], "r²SCAN+rVV10": [-0.02, 0.78, 5.7, 7.1, 8.1], "optB88-vdW": [0.06, 0.77, 5.8, 7.2, 8.2], "RPBE": [-0.26, 0.6, 7.7, 8.8, 9.5], "bonds_at_the_saddle": "C–C 1.93 Å", "log10_prefactor": 14.0}, {"step": "hfac* → CF3C(O)CC(CF3)O* + H*", "values": "as above"}]}, "the_precursor_alone": {"about": "One dose and purge of the precursor on the clean face at 400 °C, in rev-vdW-DF2's simulation.", "gases_given_off_less_taken_up_per_nm2": {"CO(g)": 10, "Rh(hfac)(CO)2(g)": -3.1, "CF3CHO(g)": 2.0, "HF(g)": 0.38, "H2(g)": 0.37}, "left_on_each_nm2": {"CF*": 5.8, "F*": 2.0, "CF3*": 1.5}, "one_of_its_routes": "Rh(hfac)(CO)2(g) → Rh(s) + CF3CHO(g) + 1/2 CF3* + 3 CO(g) + 3/2 CF*", "steps": [{"step": "Rh(hfac)(CO)2(g) → Rh(hfac)(CO)2*", "values": "as above"}, {"step": "Rh(hfac)(CO)2* → Rh(hfac)(CO)* + CO*", "values": "as above"}, {"step": "Rh(hfac)(CO)* → Rh(CO)* + hfac*", "rev-vdW-DF2": [0.21, 5.8, 7.0, 7.9], "r²SCAN+rVV10": [0.14, 0.6, 6.5, 7.6, 8.3], "optB88-vdW": [0.28, 0.72, 5.1, 6.4, 7.4], "RPBE": [0.25, 0.81, 4.2, 5.7, 6.7], "bonds_at_the_saddle": "Rh–O 2.77 Å", "log10_prefactor": 12.8}, {"step": "hfac* → CF3C(O)CC(CF3)O* + H*", "values": "as above"}, {"step": "CF3C(O)CC(CF3)O* → CC(CF3)O* + CF3CO*", "values": "as above"}, {"step": "CC(CF3)O* → CF3CO* + C*", "values": "as above"}, {"step": "CF3CO* + H* → CF3CHO*", "rev-vdW-DF2": [0.45, 0.7, 4.9, 6.3, 7.2], "r²SCAN+rVV10": [0.49, 0.74, 4.5, 5.9, 6.9], "optB88-vdW": [0.36, 0.69, 5.0, 6.3, 7.3], "RPBE": [0.43, 0.67, 5.2, 6.5, 7.4], "bonds_at_the_saddle": "C–H 1.38 Å", "log10_prefactor": 12.4}, {"step": "CF3CHO* → CF3CHO(g)", "rev-vdW-DF2": [1.24, 1.24, 5.6, 7.7, 9.2], "r²SCAN+rVV10": [1.63, 1.63, 1.5, 4.4, 6.4], "optB88-vdW": [1.29, 1.29, 5.1, 7.4, 8.9], "RPBE": [0.15, 0.15, 13.0, 13.1, 13.1], "log10_prefactor": 18.7}, {"step": "CF3CO* → CF3* + CO*", "values": "as above"}, {"step": "CF3* → CF2* + F*", "times": "1/2", "values": "as above"}, {"step": "Rh(CO)* → Rh* + CO*", "rev-vdW-DF2": [0.14, 0.35, 9.2, 9.9, 10.3], "r²SCAN+rVV10": [0.17, 0.31, 9.6, 10.2, 10.6], "optB88-vdW": [0.18, 0.34, 9.3, 9.9, 10.4], "RPBE": [0.25, 0.42, 8.5, 9.3, 9.8], "bonds_at_the_saddle": "Rh–C 2.54 Å", "log10_prefactor": 12.9}, {"step": "CF2* → CF* + F*", "times": "1/2", "values": "as above"}, {"step": "CO* → CO(g)", "times": "3", "values": "as above"}, {"step": "C* + F* → CF*", "values": "as above"}, {"step": "Rh* → Rh(s)", "values": "as above"}]}, "by_thermodynamics": {"about": "Each reactant's most favourable overall reaction by itself or with the film, whatever its rate, among the calculated solids and this network's gases, by rev-vdW-DF2's free energy at 300 °C.", "Rh(hfac)(CO)2": {"reaction": "Rh(hfac)(CO)2(g) → RhF3(s) + 4 C(s) + CHF3(g) + 2 CO2(g)", "electronic energy, and free energy at 200, 300 and 400 °C with each gas at 1 bar, in eV": {"rev-vdW-DF2": [-2.44, -3.49, -3.69, -3.89], "r²SCAN+rVV10": [-2.92, -3.97, -4.17, -4.37], "optB88-vdW": [-2.77, -3.82, -4.02, -4.22], "RPBE": [-1.55, -2.6, -2.8, -3.0]}, "agreement": "The functionals agree on the sign at 300 °C, where they differ by up to 1.37 eV, or 37% of its mean size."}, "CH3CH2OH": {"reaction": "CH3CH2OH(g) → 1/2 CO2(g) + 3/2 CH4(g)", "electronic energy, and free energy at 200, 300 and 400 °C with each gas at 1 bar, in eV": {"rev-vdW-DF2": [-0.68, -1.36, -1.48, -1.6], "r²SCAN+rVV10": [-0.68, -1.36, -1.48, -1.6], "optB88-vdW": [-0.71, -1.4, -1.52, -1.63], "RPBE": [-0.92, -1.61, -1.72, -1.84]}, "agreement": "The functionals agree on the sign at 300 °C, where they differ by up to 0.24 eV, or 15% of its mean size."}}, "decomposition_in_the_gas": {"method": "Single points in Gaussian bases in our DFT code, on PBE0-D3(BJ) structures, for the single steps that a search with the learned potential OrbMol-v2 found likeliest. Saddles have transition-state theory's rates, and bonds that break without one a ceiling, from rejoining at every collision. The rates are for 10 Pa of the vapour in 100 Pa of N2, and are forward ones alone, so less is lost where the products rejoin. Surfaces, chains and routes of several steps aren't counted, and can be far faster. Against 5 measured rates of silanes' and aluminium alkyls' eliminations at high pressure, the rates were off by a mean factor of 18.1 in ωB97M-V, 19.8 in PBE0-D3(BJ) and 86.0 in r²SCAN-D4. As free-energy barriers, in ωB97M-V, 8 differences between them of over 0.2 eV (0.68 on average) were 29% off, and 100% had the right sign. So ωB97M-V missed our pass mark (tenfold, with differences under 50% off and 85% right in sign). No transition metal's rate was checked, nor the slowing at low pressure. These rates aren't in the simulation.", "Rh(hfac)(CO)2": {"fastest_at_400_°C": "Rh(hfac)(CO)2 → Rh(hfac)(CO) + CO", "log10 of a ceiling on the calculated channels' forward rate per second at 200, 300 and 400 °C": {"ωB97M-V": [-3.6, 0.2, 2.9], "PBE0-D3(BJ)": [-6.6, -2.2, 0.8], "r²SCAN-D4": [-8.3, -3.6, -0.4], "ωB97M(2)": [-6.4, -2.1, 1.0], "CCSD(T)": [-5.9, -1.6, 1.3]}}, "CH3CH2OH": {"fastest_at_400_°C": "CH3CH2OH → C2H4 + H2O", "log10 of the calculated channels' forward rate per second at 200, 300 and 400 °C": {"ωB97M-V": [-16.4, -11.2, -7.5], "PBE0-D3(BJ)": [-16.1, -10.9, -7.2], "r²SCAN-D4": [-14.7, -9.7, -6.2], "ωB97M(2)": [-16.9, -11.6, -7.8], "CCSD(T)": [-17.1, -11.8, -7.9]}}}}, "simulated_growth": {"about": "Simulated every 25 °C. Growth is the metal's atoms a nm² in the last cycle, and counts from 0.15. It's unlimited, as in chemical vapour deposition, if it's over 30 or if a dose of the precursor by itself still deposits over a quarter as much after 200 to 1,900 s of it, on the shared steps, which lack any traps or routes that this cycle's add. That deposit may then still be changing, by tenfold or more. What one reactant deposits otherwise is named at about that share, and etching is a net loss of the metal. Such rates assume an endless supply of gas. Self-limited growth needn't be saturated, since the cycle may clear the residues that stop a reactant by itself. A window is where growth is self-limited, the metal's share of the deposit is within 9 at.% of the film's, the precursor doesn't go on depositing with its residues, and no foreign solid is named. One is named only if it's favoured at the end of every dose (in unlimited growth, of the precursor's), among the elements and the incomplete set of compounds, nearly all binary, that were calculated. The face also has to hold over one atom a nm² of each of its foreign elements, even if only in whole ligands, so a solid may be favoured within a window too. Of several, the one that gains most for each of its atoms is named, though another may be more stable. All four functionals put every checked deposition from a halide, a carbonyl or RuO4 too far uphill, by about half of its enthalpy's mean size, so a lack of growth, or etching, may be false even where they agree.", "doubt": "The precursor's carbon has no sink in the model's main runs, so any that stays shuts the face, and limits the growth by assumption. A lack of deposition by the precursor alone, or a window's upper end, is therefore no sign that it's stable. In the other limit, if its carbon can also become graphite with no barrier, which may be too easy, the precursor alone still stops up to 650 °C in rev-vdW-DF2. Other residues, or fragments that don't reach bare C, can still shut the face, so that is no sign of stability either.", "rev-vdW-DF2": {"outcomes": {"50 to 225 °C": "no growth of Rh, with solid C favoured", "250 °C": "no growth of Rh, with solid RhF3 favoured", "275 to 300 °C": "no growth of Rh", "325 to 525 °C": "no growth of Rh, with solid C favoured", "550 to 650 °C": "self-limited growth, with solid C favoured"}, "°C": [100, 150, 200, 250, 300, 350, 400], "Rh in a cycle": [0, 0, 0, 0, 0.012, 0, 0], "Rh from the precursor alone, with no sink for its carbon": [0, 0, 0, 0, 0, 0, 0], "Rh from the precursor alone, if its residues can form solids, and its carbon graphite, with no barrier": [0, 0, 0, 0, 0, 0, 0], "still_changing_in_the_last_cycle": "300 to 325 °C", "C left in broken ligands by its first dose": [6.3, 7.3, 10, 12, 7.9, 7.4, 7.3], "at_400_°C_where_the_cycles_give_no_growth": {"left_on_each_nm2": {"CF*": 10, "C2*": 0.063, "C*": 0.051}, "most_limiting_step": "CH3CH2OH* → CH3CHOH* + H*, in the dose and purge of CH3CH2OH. Its barrier on the bare face is 0.68 eV. Made ten times faster both ways, it raises the growth a few cycles later from 0.0015 to 0.0042, the most of 7 tried that pile up no residue. Over the last 20 of 200 more cycles the mean growth is 0.005 with that haste, and 0.0013 without."}}, "r²SCAN+rVV10": {"outcomes": {"50 to 275 °C": "no growth of Rh, with solid C favoured", "300 to 325 °C": "no growth of Rh, with solid RhF3 favoured", "350 to 575 °C": "no growth of Rh, with solid C favoured", "600 to 650 °C": "self-limited growth, with solid C favoured"}, "°C": [100, 150, 200, 250, 300, 350, 400], "Rh in a cycle": [0, 0.01, 0, 0, 0, 0.032, 0.0076], "Rh from the precursor alone, with no sink for its carbon": [0.015, 0.0063, 0, 0, 0, 0, 0], "Rh from the precursor alone, if its residues can form solids, and its carbon graphite, with no barrier": [0.026, 0.0074, 0, 0, 0, 0, 0], "still_changing_in_the_last_cycle": "350 °C", "C left in broken ligands by its first dose": [6.9, 7.1, 8.1, 12, 12, 7.8, 7.6], "at_400_°C_where_the_cycles_give_no_growth": {"left_on_each_nm2": {"CF*": 9.4, "C2*": 0.43, "C*": 0.14}, "most_limiting_step": "None was confirmed. Making CH3CH2OH* → CH3CH2O* + H* ten times faster both ways raises the growth a few cycles later from 0.0072 to 0.017, the most of 4 tried that pile up no residue, but that gain fades. Over the last 20 of 200 more cycles the mean growth is 0.003 with that haste, and 0.0021 without. No other step was followed so long."}}, "optB88-vdW": {"outcomes": {"50 to 200 °C": "no growth of Rh, with solid C favoured", "225 to 325 °C": "no growth of Rh, with solid RhF3 favoured", "350 to 500 °C": "no growth of Rh, with solid C favoured", "525 to 650 °C": "self-limited growth, with solid C favoured"}, "°C": [100, 150, 200, 250, 300, 350, 400], "Rh in a cycle": [0.0062, 0, 0, 0, 0, 0.013, 0], "Rh from the precursor alone, with no sink for its carbon": [0, 0, 0, 0, 0, 0, 0], "Rh from the precursor alone, if its residues can form solids, and its carbon graphite, with no barrier": [0.0059, 0, 0, 0, 0, 0, 0], "still_changing_in_the_last_cycle": "375 °C", "C left in broken ligands by its first dose": [6.5, 8.0, 11, 11, 7.4, 7.2, 7.1], "at_400_°C_where_the_cycles_give_no_growth": {"left_on_each_nm2": {"CF*": 10}, "most_limiting_step": "CH3CH2OH* → CH3CHOH* + H*, in the dose and purge of CH3CH2OH. Its barrier on the bare face is 0.77 eV. Made ten times faster both ways, it raises the growth a few cycles later from 0.0012 to 0.0065, the most of 28 tried that pile up no residue. Over the last 20 of 200 more cycles the mean growth is 0.0067 with that haste, and 0.0012 without."}}, "RPBE": {"outcomes": {"50 to 125 °C": "no growth of Rh, with solid C favoured", "150 to 350 °C": "no growth of Rh", "375 to 650 °C": "no growth of Rh, with solid C favoured"}, "°C": [100, 150, 200, 250, 300, 350, 400], "Rh in a cycle": [0, 0, 0, 0, 0, 0.0076, 0], "Rh from the precursor alone, with no sink for its carbon": [0, 0, 0, 0, 0, 0, 0], "Rh from the precursor alone, if its residues can form solids, and its carbon graphite, with no barrier": [0, 0, 0, 0, 0, 0, 0], "C left in broken ligands by its first dose": [0.51, 0.56, 0.65, 1.6, 1.7, 1.5, 1.4], "at_400_°C_where_the_cycles_give_no_growth": {"left_on_each_nm2": {"C*": 3.2, "CF*": 1.9}, "most_limiting_step": "The face is still slowly filling with C, of which the doses remove less than they bring."}}, "rev-vdW-DF2, if every adsorbate crowds every other": {"50 to 200 °C": "no growth of Rh, with solid C favoured", "225 to 375 °C": "no growth of Rh, with solid RhF3 favoured", "400 to 450 °C": "no growth of Rh", "475 to 625 °C": "no growth of Rh, with solid C favoured", "650 °C": "self-limited growth, with solid C favoured"}}, "one_simulated_cycle": {"about": "Cycle 30 of rev-vdW-DF2's simulation at 550 °C, on each nm². Only the largest amounts are given.", "doses": [{"dose": "Rh(hfac)(CO)2", "gases_given_off_less_taken_up": {"CO(g)": 0.68, "Rh(hfac)(CO)2(g)": -0.17, "H2(g)": 0.06, "HF(g)": 0.022, "CF3CHO(g)": 0.018, "C2H2(g)": 0.0064}, "left_after_its_purge": {"CF*": 7.8, "C2*": 1.1, "C*": 0.38}}, {"dose": "CH3CH2OH", "gases_given_off_less_taken_up": {"H2(g)": 6.2, "CH3CH2OH(g)": -4.4, "CH2CO(g)": 2.3, "CH3CHO(g)": 1.5, "HF(g)": 0.97, "CH2CHOH(g)": 0.35, "C2H2(g)": 0.35}, "left_after_its_purge": {"CF*": 6.8, "C2*": 1.1, "C*": 0.91}}]}, "simulated_window_up_to_400_°C": {"rev-vdW-DF2": "none", "r²SCAN+rVV10": "none", "optB88-vdW": "none", "RPBE": "none", "agreement": "No functional has one.", "rev-vdW-DF2, if every adsorbate crowds every other": "none"}}